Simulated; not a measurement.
{"formula": "Tc2Ru5Ir", "space_group": "Amm2", "property": "optical response and colour of a metal", "method": {"name": "r²SCAN", "program": "dft", "known_error": "In our tests on 21 metals, its reflectance near 633 nm missed the measured one by 4 percentage points in the median, but by 19 to 28 in copper, TiN and AuAl₂, and in an earlier test by 38 in VN."}, "notes": ["The spectrum is that of independent particles, without local fields or spin–orbit coupling. The free electrons' damping isn't calculated, but taken as 0.1 eV. The transitions between bands are smeared by 0.1 eV, and their lifetimes, which would smooth peaks and dips, are left out.", "A reflectance is a flat surface's at normal incidence, and the colour is that of its mirror reflection in daylight. They and ε are means over polarisations. The film is free-standing and has that mean ε, and the sunlight is AM1.5G. The sphere is far smaller than the wavelength, and a value for a range is a mean over photon energy.", "The lowest plasmon is taken as the first energy at which ε₁ rises through zero with an ε₂ under 2, or under 5 if that zero is sharp. The strongest peak of energy loss can lie far higher. Over 8 eV ε₁ often grazes zero, so the plasmon can be many eV wide, and another zero could have counted. Its energy hasn't been tested against measurement."], "values": {"unscreened_plasma_energy_of_free_electrons_eV": 6.29, "least_unscreened_plasma_energy_over_polarisations_eV": 5.9, "polarisation_of_plasmon_and_onset": "none, as they are those of the mean ε", "lowest_plasmon_eV": 10.86, "interband_onset_eV": null, "reflectance_percent": {"450 nm": 72, "550 nm": 69, "633 nm": 65, "650 nm": 64}, "permittivity_at_633_nm": {"ε1": 17, "ε2": 48}, "interband_ε2": {"0.5 eV": 160, "0.75 eV": 78, "1 eV": 45, "1.25 eV": 36, "1.5 eV": 37, "2 eV": 49, "3 eV": 37, "5 eV": 9.9}, "colour_CIELAB": {"L*": 86, "a*": -2, "b*": -3, "C*": 3}, "sunlight_absorbed_by_an_opaque_piece_percent": 30, "daylight_through_a_10_nm_film_percent": 6, "width_of_hyperbolic_range_eV": 0.0, "absorption_of_a_small_sphere_in_water_um2_per_um3": {"400 to 700 nm": 5.1, "700 to 1350 nm": 3.2}, "mean_interband_ε2_from_800_to_2500_nm": 63}, "structure": {"cell": {"a": 4.292, "b": 5.437, "c": 9.399}, "sites": [["Tc", "2a", 0, 0, 0], ["Tc", "2b", 0.5, 0, 0.3308], ["Ru", "2a", 0, 0, 0.4976], ["Ru", "4d", 0, 0.2476, 0.2478], ["Ru", "4e", 0.5, 0.2481, 0.0817], ["Ir", "2b", 0.5, 0, 0.8317]], "relaxed_in": "r²SCAN", "starting_structure": "a guess, made by putting other elements into another crystal's structure, and relaxing or resizing it with learned potentials"}, "ground_state": {"method": "r²SCAN", "program": "dft", "energy_above_hull_meV_per_atom": 0, "magnetic_order": "none"}, "notes_on_the_results": {"notes": ["The free electrons' plasma energy is 6.29 eV (5.9 along a, 6.5 along b and 6.5 along c). The mean ε₁ first rises through zero at 1.42 eV, but with an ε₂ of 38 that is too damped to count as a plasmon. The lowest zero that is sharp, or has little loss, is the plasmon at 10.86 eV.", "Up to 8 eV, the mean ε₂ of the transitions between bands has a local peak of 60 at 2.3 eV. It is already over 1 at 0.3 eV, the lowest energy that is looked at, so no onset is given. A clear window, in which it stays under 1 just above the plasmon, is looked for only where the plasmon lies under 5 eV.", "At 633 nm, by axis, ε is −5.7 + 45i along a, 29 + 49i along b and 28 + 50i along c. Depending on the polarisation, it reflects 68% along a, 63% along b and 63% along c, a contrast of 5 points.", "Between 0.5 and 5 eV, a small sphere of it in water absorbs with its most prominent peak at 1.26 eV, where its cross-section for each volume is 4.0 μm² per μm³ and ε is 1.0 + 25i for the polarisation that absorbs most. By 5 eV that cross-section has risen further, to 29. The sphere's plasmon needs ε₁ near −3.5 and a small ε₂.", "From 1.25 eV to 2.43 eV, ε₁ is negative for one polarisation and positive for another. But to count as hyperbolic it has to be larger in size than ε₂ in both, and no such range is 0.05 eV wide. Within that stretch it comes nearest at 1.41 eV, where ε is −26 + 57i along a, 13 + 28i along b and 13 + 28i along c."]}, "run_times": {"this_property": ["r²SCAN single point with independent-particle optics (8 atoms, 576 k-points, 144-point k-mesh for the optics, 141 bands, k·p interpolation between the k-points): 2.2 min on 4 vCPUs (Intel Xeon)."]}}